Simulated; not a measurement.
{"formula": "TiAlSi", "space_group": "Cmcm", "property": "Bader charges", "method": {"name": "r²SCAN, with Bader's analysis of the density", "program": "our DFT code", "known_error": "In our tests on over 100 crystals, our DFT code's and VASP's mean charges of an element differed by 0.01 e in the median, and by about 0.3 e at most, in perchlorates, where our DFT code's match a calculation with all the electrons."}, "notes": ["A Bader charge is not an oxidation state: in a salt it's usually smaller, and in an alloy it also counts how the atoms share the space.", "Our own script averages the atoms' charges, and gives any maximum of the density on a bond between two like atoms of a non-metal or metalloid to those atoms.", "Electrons between the atoms, as in an electride, count as an atom's unless the density has a maximum there."], "structure": {"cell": {"a": 3.724, "b": 13.15, "c": 3.644}, "sites": [["Ti", "4c", 0, 0.0874, 0.25], ["Al", "4c", 0, 0.7499, 0.25], ["Si", "4c", 0, 0.4312, 0.25]], "relaxed_in": "r²SCAN", "starting_structure": "a calculated one from the Alexandria database"}, "values": {"mean_charges_e": {"Ti": 1.1, "Al": 0.0, "Si": -1.1}, "mean_basin_volumes_Å3": {"Ti": 10.8, "Al": 15.0, "Si": 18.9}}, "ground_state": {"method": "r²SCAN", "program": "our DFT code", "energy_above_hull_meV_per_atom": 55, "magnetic_order": "none"}, "run_times": {"this_property": ["Our DFT code, r²SCAN single point with Bader charges (6 atoms, 1,080 k-points): 18 s on 4 vCPUs (AMD EPYC)."]}}